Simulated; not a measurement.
{"formula": "Zr4Fe2In5", "space_group": "P2/m", "property": "magnetic ground state among collinear orders", "method": {"name": "r²SCAN", "program": "dft", "known_error": "On metals of V to Ni other than oxides and halides in our tests, it told rightly whether a magnet has a net moment or is an antiferromagnet in 82 of 96, made strong magnets' net moments 14% too large on average, and gave moments to 13 of 22 that have no magnetic order. Its competing phases and elements may have used any of our builds. Put on one zero, their energies agreed within 0.13 meV per atom in nine of ten, but about one magnetic run in fifty ended in another state."}, "notes": ["The moments are spins alone, and a site's is that within a sphere whose radius is about 0.4 of its atom's shortest bond.", "A label such as Zr1 counts that element's sites, in the structure's order.", "The polarisation is averaged over about 0.1 eV.", "Moments that are too large can reverse the polarisation's sign, as they do in iron.", "r²SCAN puts the magnetic metals Cr, Fe and Co too low in energy beside many of their compounds, so one that has been made can seem unstable, most of all where that element is among its competing phases.", "In our tests r²SCAN made most magnetic metals' net moments too large, a few by over half. A weak moment can be several times too large, and even a large one may not be real."], "caution": "Some of these results are doubtful; see the notes after them.", "structure": {"cell": {"a": 7.52, "b": 3.331, "c": 9.073, "beta": 95.14}, "sites": [["Zr", "2m", 0.2946, 0, 0.5626], ["Zr", "2m", 0.317, 0, 0.158], ["Fe", "2n", 0.4265, 0.5, 0.3691], ["In", "1b", 0, 0.5, 0], ["In", "2n", 0.0431, 0.5, 0.3325], ["In", "2n", 0.3439, 0.5, 0.8593]], "relaxed_in": "r²SCAN", "starting_structure": "a calculated one, made by putting other elements into a structure from the Materials Project or the Crystallography Open Database and relaxing it with the learned potential PET-OMat"}, "values": {"magnetic_order": "ferromagnetic", "kind_of_order_is_decided_in_this_method": true, "net_moment_μB_per_formula_unit": 1.82, "magnetisation_T": 0.094, "site_moments_μB": {"Zr1": -0.24, "Zr2": -0.19, "Fe": 1.72}, "spin_polarisation_at_fermi_level_percent": 17, "list_of_orders": [{"order": "parallel spins", "energy_meV_per_magnetic_atom": 0}, {"order": "spins opposed in none of the Fe–Fe pairs at 2.53 Å, none at 3.33 Å, half at 6.89 Å and half at 7.04 Å", "energy_meV_per_magnetic_atom": 5.4}, {"order": "spins opposed in none of the Fe–Fe pairs at 2.53 Å, none at 3.33 Å, all at 6.89 Å and none at 7.04 Å", "energy_meV_per_magnetic_atom": 6.6}, {"order": "spins opposed in none of the Fe–Fe pairs at 2.53 Å, none at 3.33 Å, none at 6.89 Å and all at 7.04 Å", "energy_meV_per_magnetic_atom": 10.7}, {"order": "spins opposed in all of the Fe–Fe pairs at 2.53 Å, none at 3.33 Å, all at 6.89 Å and none at 7.04 Å", "energy_meV_per_magnetic_atom": 152}]}, "ground_state": {"method": "r²SCAN", "program": "dft", "energy_above_hull_meV_per_atom": 42}, "notes_on_the_results": {"notes": ["By their coarse meshes of k-points, the list's energies can be several meV off.", "This is the lowest state found from 24 collinear starts. The list's distances and energies, per Fe, are from rougher runs with fewer k-points, on the structure relaxed from parallel spins. With the full k-points, and relaxed only where that promised a gain, the best other state (spins opposed in none of the pairs at 2.53 Å, none at 3.33 Å, all at 6.89 Å and none at 7.04 Å) lies 6.5 meV per Fe higher. The list leaves out further states, from +15.7 up."]}}